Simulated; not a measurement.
{"formula": "WNiRh", "space_group": "Imm2", "property": "orbital make-up of the electronic states", "method": {"name": "r²SCAN, with Löwdin's projections of the states", "program": "our DFT code", "known_error": "In our tests on 61 crystals, our DFT code and VASP agreed within 0.05 eV on a centre and 1 point on a share nine times in ten, but another choice of orbitals often changes a share by 10 to 60% of itself, and typically moves a centre by 0.1 eV, or by 0.3 for an early metal's d and 0.7 for a metal's p."}, "notes": ["Our DFT code projects the states on free atoms' orbitals, made orthogonal by Löwdin's method, and our own script averages over energy, so counts and shares are approximate.", "A shell's centre is the mean energy of the middle 80% of its filled states, over all its element's atoms, and its marks are the means around their 10% and 90% points. Its count includes its share of the bonds, so a formally empty shell has one too.", "Energies are from the Fermi level, and states are counted down to −12 eV, or −17 for W 5d. A shell may have gaps between its marks, so its centre is a mean and needn't be a level. Weight in a distant band can pull a mark far out, and the centre too.", "Densities of states are of both spins, and are converged to about 5%, except beside narrow peaks and in dips. Those at the Fermi level are averaged over about 0.1 eV, so beside a steep edge they take in its tail.", "The rest of the states lies in shells that aren't named, such as most elements' outer s, or in no orbital, as between the atoms. Most metals' empty p shells aren't projected on, so their neighbours' counts and shares take in part of that weight.", "These states are calculated without spin–orbit coupling, which would split W 5d."], "values": {"filled_shells": {"W 5d": {"electrons_per_atom": 4.9, "centre_eV": -3.16, "lower_mark_eV": -5.5, "upper_mark_eV": -0.7}, "Ni 3d": {"electrons_per_atom": 8.8, "centre_eV": -1.94, "lower_mark_eV": -4.0, "upper_mark_eV": -0.7}, "Rh 4d": {"electrons_per_atom": 8.2, "centre_eV": -3.26, "lower_mark_eV": -5.4, "upper_mark_eV": -0.9}}, "states_at_the_fermi_level_per_eV_per_atom": 0.67, "mean_states_per_eV_per_atom_in_ranges_from_the_fermi_level": {"−1.5 to 0 eV": 1.41, "−0.3 to 0 eV": 0.78, "0 to 0.3 eV": 0.58, "0 to 1.5 eV": 0.56}, "shares_at_the_fermi_level_percent": {"W 5d": 34, "Ni 3d": 33, "Rh 4d": 21, "the rest": 12}, "states_at_the_fermi_level_per_eV_per_atom_of_its_element": {"W 5d": 0.68, "Ni 3d": 0.67, "Rh 4d": 0.42}}, "structure": {"cell": {"a": 2.708, "b": 3.687, "c": 7.981}, "sites": [["W", "2a", 0, 0, 0], ["Ni", "2a", 0, 0, 0.338], ["Rh", "2a", 0, 0, 0.6723]], "relaxed_in": "r²SCAN", "starting_structure": "a calculated one from the Alexandria database"}, "ground_state": {"method": "r²SCAN", "program": "our DFT code", "energy_above_hull_meV_per_atom": 32, "magnetic_order": "none"}, "notes_on_the_results": {"notes": ["Within 1.5 eV of the Fermi level the density of states, per eV and atom and averaged over about 0.1 eV, is highest (1.91) at −0.95 eV. Within 1.5 eV of the Fermi level it is lowest (0.48) at +0.50 eV."]}, "run_times": {"this_property": ["Our DFT code, r²SCAN single point with density of states (3 atoms, 14×14×14 k-mesh, 25×25×25 k-mesh for the density of states): 28 s on 16 vCPUs (AMD EPYC)."]}}